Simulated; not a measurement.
{"formula": "ZrTi2NiPd3As4", "space_group": "Pm", "property": "plasma frequency and Fermi velocity", "method": {"name": "r²SCAN", "program": "The DFT code and BoltzTraP2 26.3.1", "known_error": "In our tests on 28 metals, its plasma frequencies missed the measured ones by 13% in the median and were mostly too high, most of all in the magnets Fe and FeSn, at 1.7 and 2.6 times the measured."}, "notes": ["BoltzTraP2 interpolated the bands from 819 irreducible k-points. The sums over the Fermi surface are at 300 K, without spin–orbit coupling. The plasma frequency is Drude's, unscreened. All electrons are taken to have one mean free path λ, which isn't calculated. Correlations that make electrons heavier are left out."], "caution": "Some of these results are doubtful; see the notes after them.", "structure": {"cell": {"a": 6.421, "b": 3.784, "c": 7.561, "beta": 92.36}, "sites": [["Zr", "1a", 0, 0, 0], ["Ti", "1a", 0.4991, 0, 0.1267], ["Ti", "1b", 0.9219, 0.5, 0.6276], ["Ni", "1b", 0.3101, 0.5, 0.8745], ["Pd", "1a", 0.1025, 0, 0.3823], ["Pd", "1a", 0.5985, 0, 0.7408], ["Pd", "1b", 0.8221, 0.5, 0.2552], ["As", "1a", 0.206, 0, 0.6983], ["As", "1a", 0.6837, 0, 0.4316], ["As", "1b", 0.2407, 0.5, 0.1872], ["As", "1b", 0.6936, 0.5, 0.9371]], "relaxed_in": "r²SCAN", "starting_structure": "a calculated one from the Open Quantum Materials Database"}, "values": {"plasma_frequency_eV": 1.03, "rms_fermi_velocity_1e5_m_per_s": 2.25, "resistivity_times_mean_free_path_1e-16_ohm_m2": 108, "lowest_plasma_frequency_eV": 0.86, "highest_plasma_frequency_eV": 1.12, "resistivity_times_mean_free_path_along_best_axis_1e-16_ohm_m2": 89.2, "resistivity_times_mean_free_path_along_worst_axis_1e-16_ohm_m2": 163}, "ground_state": {"method": "r²SCAN", "program": "dft", "energy_above_hull_meV_per_atom": 31, "magnetic_order": "none"}, "notes_on_the_results": {"notes": ["The plasma frequency is 1.12 eV at 20° from [101], 1.09 along b and 0.86 at 11° from [10−1], with a root mean square of 1.03. On their own k-mesh, these sums have 0.13 states per eV and atom at the Fermi level.", "The resistivity times λ is 89.2 × 10⁻¹⁶ Ω m² along b, 96.1 at 23° from [101] and 163 at 14° from [10−1], with a harmonic mean of 108.", "In this method it has few carriers, whose number rests on a slight overlap of the bands, so these figures are only rough."]}, "run_times": {"this_property": ["r²SCAN single point with band energies, 5 runs (11 atoms, 240 k-points): from 19 s (bands at 117 k-points) to 38 s (bands at 320 k-points) on 16 vCPUs (AMD EPYC), summing to 2.6 min.", "BoltzTraP2, band interpolation and Boltzmann transport, 3 runs (11 atoms, 5 bands): from 2 s (117 irreducible k-points) to 4 s (819 irreducible k-points) on 4 vCPUs (Intel Xeon), summing to 8 s.", "Together these used 42 vCPU-minutes."]}}